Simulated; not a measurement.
{"formula": "AgZn2GaO4", "space_group": "I-42m", "property": "doping limits", "method": {"name": "r²SCAN supercells of the charged native defects, at one k-point, corrected for their size, and set against HSE06's band edges", "program": "VASP 6.6.1, with our DFT code for the band edges and the permittivity, and pydefect 0.10.1 for the correction", "known_error": "Where two crystals' limits differed by 0.75 eV or more, the one with the lower value had reached the higher measured carrier density in 26 of 26 p-type pairs, mostly against three oxides, and 36 of 47 n-type ones, and in wide gaps the limits can be too hopeful by 0.7 eV or more."}, "notes": ["The limits are from vacancies of Ag, Zn, Ga and O; interstitial Ag, Zn, Ga and O; the antisites O on Ag, O on Zn, O on Ga, Ag on O, Zn on O, Zn on Ag, Ga on O, Ga on Ag, Ga on Zn, Ag on Zn, Ag on Ga and Zn on Ga. Net charges are in brackets, with any spin. With its electrons paired, each is taken at its usual charges, or, if it has none, at growing charges of both signs, up to one that is too great for it, and beyond 4 only as far as its ions' full charges lead. Unpaired electrons are tried where one of those states has a level for them. A listed state needn't be the defect's stable one anywhere in the gap, and at a high charge may include carriers that the host traps beside it. The supercell has 64 atoms, and its images lie 9.7 Å apart. There, at one mean-value k-point, away from Γ, VASP relaxed 97 defect structures with PBEsol, and then, with r²SCAN, each defect's best at each charge that it held. A relaxation stops, often at its first step in the second functional, once it is predicted to gain under 4 meV more in the first or 8 meV in the second, and that gain is counted. One that runs out of steps may have up to 50 meV left. The size correction (after Kumagai and Oba) uses a static permittivity of 9.4 to 10.9 by axis.", "A limit is the Fermi level at which the first of these native defects costs nothing, and says nothing of whether a dopant dissolves or is shallow.", "The remaining notes are on the crystal's structure and ground state.", "r²SCAN puts Cu's and Ag's filled d levels too high, so such a compound's gap is typically 0.8 to 1.5 eV too narrow, and can close."], "caution": "Some of these results are doubtful; see the notes after them.", "values": {"host_band_gap_eV": 1.65, "p_type_limit_above_valence_band_eV": 1.28, "n_type_limit_below_conduction_band_eV": -0.23, "growth_for_these_limits": "the one that needs the least gas"}, "structure": {"cell": {"a": 4.84, "c": 8.588}, "sites": [["Ag", "2a", 0, 0, 0], ["Zn", "4d", 0, 0.5, 0.25], ["Ga", "2b", 0, 0, 0.5], ["O", "8i", 0.2091, 0.2091, 0.3637]], "relaxed_in": "r²SCAN", "starting_structure": "a calculated one from the Alexandria database"}, "ground_state": {"method": "r²SCAN", "program": "our DFT code", "energy_above_hull_meV_per_atom": 79, "magnetic_order": "none"}, "notes_on_the_results": {"notes": ["Aligned by the mean electrostatic potential, HSE06's valence-band top lies 0.85 eV below r²SCAN's, and its conduction-band bottom 0.36 eV above r²SCAN's, whose gap is 0.44 eV with the supercell's settings. The chemical potentials are bounded by the crystal's competing phases, calculated in our DFT code with r²SCAN at 0 K, and by O₂ at 1000 K and 1 bar, with free energies from CODATA and the NIST-JANAF tables. Any lower form of its own formula is ignored. These energies put the crystal 79 meV per atom above its competing phases of other formulas, so it is taken as level with them, which narrows the chemical potentials' range or fixes them. No growth is in equilibrium with so unstable a crystal. Its own atoms' chemical potentials are on average 0.08 eV higher than those that are used, and one element's may be many times that, which could shift a limit either way.", "p-type limit: 1.28 eV, counted from the valence-band top into the gap. With the Fermi level there, Zn on Ag (+) costs nothing. This is with chemical potentials, counted from the elements at 0 K, of 0.00 eV for Ag, −2.71 eV for Zn, −4.56 eV for Ga and −0.57 eV for O, in equilibrium with elemental Ag, solid ZnO from the Materials Project, solid AgGaO₂ from the Materials Project and solid ZnGa₂O₄ from the Materials Project. By these energies the crystal can't form from O₂ at 1000 K and 1 bar (−1.10 eV for O), so the growth that needs the least of that gas is taken, whether or not it is the best. For p-type doping it is usually the worst.", "In that growth, with the Fermi level at the valence-band top, the formation energies, in the order in which the donors would pin it, are −1.28 eV for Zn on Ag (+), −0.58 eV for Ga on Zn (+), −1.00 eV for Ga on Ag (2+), 0.41 eV for interstitial Zn (2+), 0.54 eV for interstitial Ag (2+, spin 1/2), 0.81 eV for the O vacancy (2+), 1.41 eV for interstitial Ga (3+), 1.53 eV for Ag on O (3+), 4.48 eV for Ga on O (5+), 1.82 eV for Ag on O (2+, spin 1/2), 3.47 eV for O on Ga (3+, spin 1), 1.33 eV for interstitial Ag (+), 4.12 eV for Ga on O (3+), 2.87 eV for Zn on O (2+), 2.97 eV for O on Ga (2+, spin 1/2), 3.84 eV for O on Zn (2+), 2.39 eV for Ag on O (+), 2.54 eV for O on Zn (+, spin 1/2), 5.75 eV for Ga on O (2+, spin 1/2), 3.49 eV for O on Ga (+, spin 1) and 7.73 eV for Ga on O (+). Where a defect costs more at a greater charge, by these energies it never takes that charge with the Fermi level in the gap. Zn on Ag (+) has 4 O at 2.02 Å, where Ag had 4 O at 2.31 Å.", "n-type limit: −0.23 eV, counted from the conduction-band bottom into the gap, and so inside the band. Only with the Fermi level there would Zn on Ga (−) cost nothing. By HSE06's edges that is too near the edge to tell whether n-type doping is hindered. This is in the same growth.", "In that growth, with the Fermi level at the conduction-band bottom, the formation energies, in the order in which the acceptors would pin it, are 0.23 eV for Zn on Ga (−), 0.28 eV for the Ag vacancy (−), 0.44 eV for Ag on Zn (−), 1.55 eV for the Zn vacancy (2−), 2.04 eV for Ag on Ga (2−), 2.28 eV for interstitial O (2−), 3.83 eV for O on Zn (3−, spin 1/2), 5.52 eV for O on Zn (4−), 4.16 eV for the Ga vacancy (3−), 1.47 eV for the Zn vacancy (−, spin 1/2), 7.49 eV for O on Ga (5−), 6.04 eV for O on Ga (4−, spin 1/2), 1.53 eV for Ag on Ga (−, spin 1/2), 3.22 eV for O on Zn (2−), 1.74 eV for interstitial O (−, spin 1/2), 3.60 eV for the Ga vacancy (2−, spin 1/2), 5.96 eV for O on Ga (3−), 4.81 eV for O on Ga (2−, spin 1/2), 2.50 eV for O on Ag (−), 4.17 eV for O on Zn (−, spin 1/2) and 4.27 eV for O on Ga (−). Where a defect costs more at a greater charge, by these energies it never takes that charge with the Fermi level in the gap. Zn on Ga (−) has 4 O at 1.95 Å, where Ga had 4 O at 1.85 Å.", "The O vacancy (+), O on Ag (+), O on Zn (4+), O on Zn (3+), Ag on O (4+), Zn on O (4+), Zn on O (3+) and Ga on O (4+) are left out, since each doesn't hold that charge here, and takes electrons from the valence band or from distant atoms. Interstitial Ga (+), O on Ag (3−), O on Ag (2−), Ag on O (−), Zn on O (2−), Zn on O (−), Ga on O (−) and Ga on Zn (−) are left out, since each doesn't hold that charge here, and gives electrons to the conduction band or to distant atoms. Whether a defect holds a charge was tested only in PBEsol or r²SCAN, so a state that is left out might be held with the Fermi level between r²SCAN's band edge and HSE06's. The n-type limit lies beyond r²SCAN's own band edge, so such a state could pin the Fermi level sooner. A hole or an electron in a wide orbital that is made of a band's own states is taken to move with that band's edge from r²SCAN to HSE06. The formation energies above include that change, which is 1.69 eV for O on Zn (2+), 0.72 eV for Ga on O (+), 0.36 eV for Ga on O (2+, spin 1/2) and 0.85 eV for O on Zn (−, spin 1/2)."]}, "run_times": {"this_property": ["Our DFT code, r²SCAN single point (8 atoms, 5×5×5 k-mesh): 4 s on 4 vCPUs (AMD EPYC 9R45).", "Our DFT code, HSE06 single point (8 atoms, 6×6×6 k-mesh): 22 s on 16 vCPUs (AMD EPYC).", "Our DFT code, r²SCAN single point with band energies (8 atoms, 6×6×6 k-mesh, bands at 4 k-points): 7 s on 4 vCPUs (AMD EPYC).", "Our DFT code, r²SCAN DFPT Γ-point phonons, permittivity and Born charges with their ground state (8 atoms, 432 k-points, 12×12×12 k-mesh for the density and further k-points of its own for the field's response): 2.1 min on 16 vCPUs (AMD EPYC).", "pydefect, finite-size charge corrections, 142 runs: 1 to 5 s each on 4 vCPUs, summing to 4.9 min.", "Its runs, timed or not, include those on the perfect crystal, and any on an element, but not those behind its hull of competing phases."]}}